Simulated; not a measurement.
{"formula": "LiICl6", "space_group": "C2/m", "property": "electric field gradients and quadrupole couplings", "method": {"name": "r²SCAN+rVV10", "program": "dft", "known_error": "In our tests on 74 crystals, 83 quadrupole couplings of various elements lay typically 10% from the measured ones, and within 25% four times in five, though small ones can be far off."}, "notes": ["The gradients are for atoms at rest. Vzz is the tensor's principal value of largest size. A coupling is the size of eQVzz/h, for the isotope's tabulated quadrupole moment Q (Stone, IAEA, INDC(NDS)-0833, 2021). A site's number counts its element's sites in the structure's order.", "Spin–orbit coupling is left out, which can move the gradients at and beside I. In our tests it moved some heavy elements' by next to nothing, and Bi's in Bi₂Se₃ by over half.", "The remaining notes are on the crystal's structure and ground state.", "The gap of a halide in r²SCAN+rVV10 is typically 25 to 35% too narrow, by our tests.", "With spin–orbit coupling a gap in r²SCAN+rVV10 is usually too narrow, so it needn't be nearer the real one than the gap without."], "caution": "The crystal's structure or ground state is in some doubt; see the notes after the results.", "values": {"sites": {"Li": {"Vzz_1e21_V_per_m2": 0.132, "asymmetry": 0.07, "isotope": "7Li", "quadrupole_coupling_size_MHz": 0.128, "highest_NQR_line_MHz": 0.064}, "I": {"Vzz_1e21_V_per_m2": -1.98, "asymmetry": 0.46, "isotope": "127I", "quadrupole_coupling_size_MHz": 33.0, "highest_NQR_line_MHz": 9.54}, "Cl1": {"Vzz_1e21_V_per_m2": 26.4, "asymmetry": 0.03, "Vzz_axis": "along its bonds to I and Li", "isotope": "35Cl", "quadrupole_coupling_size_MHz": 52.2, "highest_NQR_line_MHz": 26.1}, "Cl2": {"Vzz_1e21_V_per_m2": 24.2, "asymmetry": 0.21, "Vzz_axis": "towards a neighbouring I", "isotope": "35Cl", "quadrupole_coupling_size_MHz": 47.7, "highest_NQR_line_MHz": 24.0}}}, "structure": {"cell": {"a": 6.364, "b": 10.777, "c": 7.2, "beta": 124.8}, "sites": [["Li", "2a", 0, 0, 0], ["I", "2c", 0, 0, 0.5], ["Cl", "4i", 0.472, 0, 0.7346], ["Cl", "8j", 0.0046, 0.1606, 0.7543]], "relaxed_in": "r²SCAN+rVV10", "starting_structure": "a calculated one from the Alexandria database"}, "ground_state": {"method": "r²SCAN+rVV10", "program": "dft", "energy_above_hull_meV_per_atom": 46, "magnetic_order": "none"}, "notes_on_the_results": {"notes": ["By Löwdin's projections, Cl1's p orbital along the axis of Vzz holds 1.51 electrons, and the two across it 1.95 each on average; Cl2's p orbital along the axis of Vzz holds 1.51 electrons, and the two across it 1.94 each on average. These counts move charge from anions to cations, so they compare only between sites with like neighbours, and to about 0.03 electron. In our tests such counts followed large changes of a gradient, but not always those of about 10%.", "The remaining notes are on the crystal's structure and ground state.", "The crystal's relaxation moved far from the starting structure."]}, "run_times": {"this_property": ["r²SCAN+rVV10 single point with electric field gradients (8 atoms, 216 k-points): 28 s on 4 vCPUs (Intel Xeon).", "r²SCAN+rVV10 single point (8 atoms, 216 k-points): 31 s on 4 vCPUs (Intel Xeon).", "Together these used 3.9 vCPU-minutes."]}}